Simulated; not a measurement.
{"property": "core-level binding energies and their shifts (XPS)", "surface": "hydroxylated monoclinic ZrO₂(001), with 7.5 bridging OH per nm²", "species": "Hacac (acetylacetone (enol)), after a reaction on the surface. It is split into C5H7O2 (bonded to the surface's Zr) and H (bonded to the surface's O). Within the adsorbate 1 O–H bond opened.", "structure_from": "r²SCAN+rVV10 in our DFT code relaxed it, after a search with a learned potential. That search was for the whole adsorbate and met this product on the way, so other products may lie lower, and the barrier to it wasn't calculated. In that functional it lies at -1.31 eV from the clean slab and the free adsorbate.", "series": ["Core levels of the products of the adsorption of Hacac on monoclinic ZrO₂(001), changing how the surface is ended"], "slab": "The slab was cut from the bulk crystal, with 4 trilayers, of which the lowest is held. Water was split on it, at places that were sought with the learned potential PET-MAD and ranked in r²SCAN+rVV10. Its back has the same ending, which is held too. Here its cell has 24 H, 74 O, 32 Zr and 5 C in all, on 1.07 nm², which makes 0.93 of the added species per nm².", "definition": "A binding energy is the energy that takes one electron out of that atom's core shell, with the other electrons relaxed and the nuclei held, as in the main line of an X-ray photoelectron spectrum (XPS). It counts from the clean face's vacuum level, with the substrate's own lines held where they are on the clean face, as spectra are aligned in practice. A measured spectrum counts from the sample's Fermi level, and so lies several eV lower, so it's the distances between the lines here, the substrate's included, that compare with one. A shift is this line less the other, so that a positive one is a higher binding energy. Its initial-state part is the change in the depth of the shell's Kohn–Sham level without a hole, and its final-state part is the rest, which is negative where the hole is better screened. Satellites, multiplets and vibrations are left out.", "method": "Plane-wave PAW DFT in VASP 6.6.1, in r²SCAN, HSE06 and PBEsol, all on that one structure, with a cutoff of 450 eV, real-space projectors, Gaussian smearing of 0.05 eV, the Γ point, and the Coulomb kernel cut off across the vacuum. The PAW files are H, O, Zr_sv and C. Each energy is the difference of two self-consistent total energies, with and without the hole (ΔSCF). The hole is spherical and has no spin, and the rest of the core is frozen. The runs have no spin. The electron leaves the slab. Our own classical correction turns the thin slab, with a hole in every cell, into a thick solid with one hole. It treats the hole as a charge in a layered dielectric (after Komsa and Pasquarello, Phys. Rev. Lett. 110, 095505, 2013), whose permittivity is the slab's own answer to a field in r²SCAN. With a hole the bands' fillings are held, with few or no empty bands, so VASP's warnings of too few bands and of their order are expected. The energy is minimised until a step gains under 3 meV, or for at most 16 steps (twice, if those still gain over 30), in PBEsol from the ground state's orbitals, and then in each other functional from the last one's. That aims at the state which grows out of the ground state, though where the hole pulls an empty level down, electrons can drift into it. Charges are Bader's, from critic2, and count the hole's own. They're only a rough guide to a shift, since a hole makes its atom's basin swell, and the border between two atoms of one element moves easily. So a species' gain of Bader electrons overstates what the hole draws from the slab, most of all where its atom is bonded to the surface. A bond here is a distance within about 0.4 Å of the sum of two covalent radii.", "scale": "The calculation gives only differences, so each functional is made to match one measured line of each element, which no shift depends on: O 1s at 539.9 eV in H2O gas (as given by Ozaki et al., 2016); C 1s at 290.84 eV in CH4 gas (as given by Wang and Chong, 2025); Zr 3d5/2 at 178.8 eV from the Fermi level in zirconium (as given by the X-Ray Data Booklet), with HSE06 made to match r²SCAN on ZrCl4 gas instead. ", "known_errors": "Our lab check was on OH, water and small molecules on oxides, half of them on TiO₂. r²SCAN missed 14 measured shifts between two lines of one element in one sample by 0.30 eV on average, or 11% of their mean size (HSE06 by 0.31 eV and PBEsol by 0.29 eV), and by 1.1 at most, and had the right sign in 14 of the 14 of 0.2 eV or more. It missed 4 distances between lines of unlike elements by 0.34 eV on average, or 0.16% (HSE06 by 0.26 eV and PBEsol by 0.53 eV), and by 0.5 at most. That met our own marks. It had no case like this one, with such a species on this sort of substrate, so these values' errors may be larger. A transition metal's own line in a compound is less sure: r²SCAN missed 6 measured shifts of Ti, Cr, Fe and Co between gases by 0.45 eV on average, or 18% (HSE06 by 0.30 eV). The scale of Zr is set in a metallic crystal, and carries over to other materials less well. On such scales r²SCAN's binding energies of gases were off from measurements by -0.1 to +0.1 eV for Sn, -1.2 to -0.3 eV for Ti, -1.1 to -0.3 eV for Cr, +0.3 to +0.4 eV for Fe and +0.2 to +0.9 eV for Co (at most 0.3%), and no other element was tested. A distance between such a line and another element's has that error too, and shifts between like compounds should be surer. On the molecules by which we chose the PAW files, r²SCAN's shifts differed on average from those of all-electron PySCF, whose whole core relaxes, by 0.03 eV for O (2%; 8 molecules; 0.05 eV in the final-state part alone), 0.05 eV for C (1%; 10 molecules; 0.03 eV in the final-state part alone) and 0.05 eV for Zr (2%; 4 molecules; 0.05 eV in the final-state part alone). In tests on a few insulators and semiconductors, a line moved by 0.03 eV on average and 0.16 at most with the holes twice as far apart, at the same coverage (21 holes, in PBEsol); by 0.03 eV on average and 0.10 at most with a thicker slab (9 holes, in PBEsol); by 0.01 eV on average and 0.08 at most with a finer k-mesh (15 holes, in PBEsol); by 0.03 eV on average and 0.13 at most with a cutoff of 600 eV and exact projectors (9 holes, in r²SCAN). Between our thin slabs of one compound, the distance of the substrate's own lines from each other varies by up to about 0.4 eV (0.7 in SrTiO₃). No shift of a surface species from a free molecule was checked against measurements, and such a one also has the error of the face's vacuum level. The lines are for this coverage, and include the field of the species in the other cells. In three PBEsol tests outside metals, a quarter of the coverage moved a line by 0.14 to 0.37 eV, or 14 to 27% of the species' change to the vacuum level. A line also depends on its structure: bonds 0.02 Å shorter moved one molecule's Hf 4f by 0.22 eV.", "substrate": {"about": "Its own lines are of a hole on one atom near the clean slab's middle, which is only 5 Å under its outermost atoms, moved by their initial-state shifts to the mean of that element's atoms there.", "binding_energy_eV": {"Zr 3d5/2": {"r²SCAN": 186.62, "HSE06": 186.68, "PBEsol": 186.25}, "O 1s": {"r²SCAN": 535.02, "HSE06": 535.05, "PBEsol": 535.13}}, "standard_deviation_of_those_atoms'_levels_in_r²SCAN_eV": {"Zr": 0.03, "O": 0.14}, "electronic_permittivity_in_the_slab's_middle_in_r²SCAN": 4.6, "change_of_the_vacuum_level_from_the_clean_face's_in_r²SCAN_eV": -0.51}, "lines": [{"line": "O 1s", "atom": "O1", "which_is": "O in C5H7O2, bonded to C, and to Zr of the surface", "atoms_like_it_with_itself": 1, "bond_lengths_ang": {"C": [1.28], "surface Zr": [2.13]}, "height_over_the_clean_face's_outermost_heavy_atom_ang": 0.9, "binding_energy_eV": {"r²SCAN": 536.26, "HSE06": 536.22, "PBEsol": 536.32}, "shifts": [{"from": "the substrate's own line", "eV": {"r²SCAN": 1.24, "HSE06": 1.17, "PBEsol": 1.19}, "initial-state_part_in_r²SCAN_eV": 0.38, "final-state_part_in_r²SCAN_eV": 0.86}, {"from": "free Hacac's O bonded to C", "eV": {"r²SCAN": -0.95, "HSE06": -0.97, "PBEsol": -1.01}, "initial-state_part_in_r²SCAN_eV": 0.43, "final-state_part_in_r²SCAN_eV": -1.38}], "in_r²SCAN": {"bader_charge_without_and_with_the_hole_e": [-1.26, -0.75], "species'_gain_of_bader_electrons_with_the_hole": 0.17, "correction_for_the_hole's_images_already_included_eV": 3.48}}, {"line": "C 1s", "atom": "C2", "which_is": "C in C5H7O2, bonded to O and 2 C", "atoms_like_it_with_itself": 2, "bond_lengths_ang": {"O": [1.26], "C": [1.41, 1.51]}, "height_over_the_clean_face's_outermost_heavy_atom_ang": 3.1, "binding_energy_eV": {"r²SCAN": 291.75, "HSE06": 291.98, "PBEsol": 291.69}, "shifts": [{"from": "free Hacac's C bonded to O and 2 C (the mean of 2 such atoms, at 292.87 eV in r²SCAN)", "eV": {"r²SCAN": -1.12, "HSE06": -1.07, "PBEsol": -1.16}, "initial-state_part_in_r²SCAN_eV": 0.13, "final-state_part_in_r²SCAN_eV": -1.25}], "in_r²SCAN": {"bader_charge_without_and_with_the_hole_e": [0.78, -0.33], "species'_gain_of_bader_electrons_with_the_hole": 0.15, "range_of_the_like_atoms'_initial-state_shifts_from_this_one_eV": [0.0, 0.1], "correction_for_the_hole's_images_already_included_eV": 3.66}}, {"line": "O 1s", "atom": "O3", "which_is": "O in C5H7O2, bonded to C", "atoms_like_it_with_itself": 1, "bond_lengths_ang": {"C": [1.26]}, "hydrogen_bonds": ["accepted from O, 1.60 Å from the H", "accepted from O, 1.81 Å from the H"], "height_over_the_clean_face's_outermost_heavy_atom_ang": 2.1, "binding_energy_eV": {"r²SCAN": 536.06, "HSE06": 536.02, "PBEsol": 536.14}, "shifts": [{"from": "the substrate's own line", "eV": {"r²SCAN": 1.04, "HSE06": 0.98, "PBEsol": 1.01}, "initial-state_part_in_r²SCAN_eV": 0.06, "final-state_part_in_r²SCAN_eV": 0.98}, {"from": "free Hacac's O bonded to C", "eV": {"r²SCAN": -1.16, "HSE06": -1.16, "PBEsol": -1.19}, "initial-state_part_in_r²SCAN_eV": 0.12, "final-state_part_in_r²SCAN_eV": -1.28}], "in_r²SCAN": {"bader_charge_without_and_with_the_hole_e": [-1.24, -0.73], "species'_gain_of_bader_electrons_with_the_hole": 0.15, "correction_for_the_hole's_images_already_included_eV": 3.59}}, {"line": "C 1s", "atom": "C4", "which_is": "C in C5H7O2, bonded to 3 H and C", "atoms_like_it_with_itself": 2, "bond_lengths_ang": {"H": [1.09, 1.09, 1.09], "C": [1.5]}, "height_over_the_clean_face's_outermost_heavy_atom_ang": 2.3, "binding_energy_eV": {"r²SCAN": 289.8, "HSE06": 289.86, "PBEsol": 289.76}, "shifts": [{"from": "free Hacac's C bonded to 3 H and C (the mean of 2 such atoms, at 291.05 eV in r²SCAN, which lie from 290.88 to 291.21)", "eV": {"r²SCAN": -1.25, "HSE06": -1.23, "PBEsol": -1.28}, "initial-state_part_in_r²SCAN_eV": -0.03, "final-state_part_in_r²SCAN_eV": -1.22}], "in_r²SCAN": {"bader_charge_without_and_with_the_hole_e": [-0.08, -1.14], "species'_gain_of_bader_electrons_with_the_hole": 0.1, "range_of_the_like_atoms'_initial-state_shifts_from_this_one_eV": [0.0, 0.11], "correction_for_the_hole's_images_already_included_eV": 3.61}}, {"line": "C 1s", "atom": "C5", "which_is": "C in C5H7O2, bonded to H and 2 C", "atoms_like_it_with_itself": 1, "bond_lengths_ang": {"H": [1.08], "C": [1.39, 1.41]}, "height_over_the_clean_face's_outermost_heavy_atom_ang": 3.2, "binding_energy_eV": {"r²SCAN": 288.95, "HSE06": 288.98, "PBEsol": 289.02}, "shifts": [{"from": "free Hacac's C bonded to H and 2 C", "eV": {"r²SCAN": -1.19, "HSE06": -1.18, "PBEsol": -1.22}, "initial-state_part_in_r²SCAN_eV": 0.02, "final-state_part_in_r²SCAN_eV": -1.21}], "in_r²SCAN": {"bader_charge_without_and_with_the_hole_e": [0.13, -1.25], "species'_gain_of_bader_electrons_with_the_hole": 0.13, "correction_for_the_hole's_images_already_included_eV": 3.68}}, {"line": "Zr 3d5/2", "atom": "Zr6", "which_is": "surface Zr bonded to 6 O, and to O of the species", "atoms_like_it_with_itself": 1, "bond_lengths_ang": {"O": [2.06, 2.15, 2.15, 2.15, 2.17, 2.29], "species O": [2.13]}, "height_over_the_clean_face's_outermost_heavy_atom_ang": -1.1, "binding_energy_eV": {"r²SCAN": 186.92, "HSE06": 187.04, "PBEsol": 186.51}, "shifts": [{"from": "the substrate's own line", "eV": {"r²SCAN": 0.31, "HSE06": 0.37, "PBEsol": 0.27}, "initial-state_part_in_r²SCAN_eV": 0.2, "final-state_part_in_r²SCAN_eV": 0.11}], "in_r²SCAN": {"bader_charge_without_and_with_the_hole_e": [2.7, 2.74], "correction_for_the_hole's_images_already_included_eV": 3.18}}, {"line": "O 1s", "atom": "O7", "which_is": "surface O bonded to H and 2 Zr", "atoms_like_it_with_itself": 1, "bond_lengths_ang": {"H": [1.01], "Zr": [2.14, 2.15]}, "hydrogen_bonds": ["accepted from O, 1.76 Å from the H", "donated to O, 1.60 Å from the H"], "height_over_the_clean_face's_outermost_heavy_atom_ang": -0.2, "binding_energy_eV": {"r²SCAN": 536.03, "HSE06": 536.08, "PBEsol": 536.07}, "shifts": [{"from": "the substrate's own line", "eV": {"r²SCAN": 1.01, "HSE06": 1.03, "PBEsol": 0.94}, "initial-state_part_in_r²SCAN_eV": 0.22, "final-state_part_in_r²SCAN_eV": 0.79}], "in_r²SCAN": {"bader_charge_without_and_with_the_hole_e": [-1.37, -0.86], "correction_for_the_hole's_images_already_included_eV": 3.2}}], "agreement_of_the_functionals": {"shifts_whose_sign_they_agree_on": 9, "shifts_whose_sign_they_disagree_on": 0, "their_mean_span": "0.07 eV, or 6% of the shifts' mean size"}, "clean_face's_top_atoms'_binding_energies_in_r²SCAN_eV": ["O bonded to H and 2 Zr, 0.0 Å deep: 536.23", "Zr bonded to 6 O, 1.2 Å deep: 186.58", "Zr bonded to 7 O, 1.5 Å deep: 186.75", "O bonded to 2 Zr, 0.3 Å deep: 534.55", "O bonded to 3 Zr, 1.8 Å deep: 534.93", "O bonded to 4 Zr, 2.6 Å deep: 535.42", "O bonded to H and 2 Zr, 0.7 Å deep: 536.41"], "structure": {"about": "In Å, with z along the outward normal. The atoms with lines are numbered, and the rest of the species and the slab's nearest atoms follow.", "cell_ang": [[10.255, 0.0, 0.0], [0.0, 10.464, 0.0], [0.0, 0.0, 27.0]], "atoms": ["O1 0.00 0.00 0.00", "C2 -1.51 1.17 2.24", "O3 -2.14 1.47 1.19", "C4 1.52 -1.06 1.48", "C5 -0.36 0.35 2.30", "Zr6 -0.64 -0.65 -1.93", "O7 -2.39 0.33 -1.11", "C 0.32 -0.20 1.22", "C -2.03 1.76 3.52", "H 2.38 -0.64 0.95", "H 1.36 -2.06 1.06", "H 1.75 -1.16 2.54", "H 0.04 0.15 3.29", "H -3.08 1.47 3.65", "H -1.46 1.47 4.40", "H -2.03 2.85 3.43", "H -2.20 0.62 -0.17", "H -3.42 -1.09 -1.16", "H -1.53 2.56 -0.12", "O 0.58 0.85 -2.66", "Zr -2.85 1.94 -2.44", "O -1.23 -2.12 -3.38", "O 1.18 -1.76 -1.71", "O -1.58 -2.27 -0.83", "H 1.72 -1.22 -1.11", "O -1.75 0.41 -3.63", "O 3.11 0.41 -1.17", "O -1.49 2.84 -1.05", "O -4.02 -1.74 -1.58", "O 3.57 -2.27 -0.90", "O -4.60 0.88 -2.67", "H -1.11 -2.92 -0.29", "H 4.14 -2.91 -0.47", "Zr -2.75 -3.36 -2.34", "Zr -0.15 1.50 -4.63", "Zr -2.38 -1.13 -5.03"]}, "run_times": ["the ground state of a slab in VASP, in PBEsol and then r²SCAN and then HSE06, with its answer to a field (135 atoms): 2,605 s on 16 vCPUs (AMD EPYC).", "a core hole of a slab in VASP, in PBEsol and then r²SCAN and then HSE06, 7 runs (135 atoms): 1,147 to 2,125 s each on 16 vCPUs (AMD EPYC, Intel Xeon)."]}